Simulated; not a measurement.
{"formula": "Ag2SnSe3", "space_group": "Imm2", "property": "point defect", "of": {"defect": "interstitial Sn"}, "method": {"name": "r²SCAN+rVV10 supercell at one k-point, searched from several starting structures in PBEsol, corrected for its size, and set against HSE06's band edges", "program": "VASP 6.6.1, with our DFT code for the band edges and the permittivity, and pydefect 0.10.1 for the correction", "known_error": "This sort of defect wasn't checked systematically, but donors' levels deeper than 0.1 eV were 0.4 eV from measured ones on average, and anion vacancies' 0.6 eV; formation energies were 0.5 eV off for Schottky and Frenkel pairs, nearly all in halides, and a like calculation of neutral oxygen vacancies was 0.8 eV off; those tests had no host whose gap r²SCAN closes."}, "notes": ["Charges from +4 to 0 were calculated, in a supercell of 48 atoms whose images lie 10.4 Å apart. There, at one mean-value k-point, away from Γ, VASP relaxed 18 defect structures with PBEsol, and then, with r²SCAN+rVV10, the best at each charge that the defect held. A relaxation stops, often at its first step in the second functional, once it is predicted to gain under 4 meV more in the first or 8 meV in the second, and that gain is counted. One that runs out of steps may have up to 50 meV left. The size correction (after Kumagai and Oba) uses a static permittivity of 10.0 to 13.0 by axis, from our DFT code's perturbation theory with r²SCAN. That functional gives this crystal next to no gap, so the permittivity is a rough one, from a coarse k-mesh that avoids the points of high symmetry, and with the response to a field in HSE06.", "The values leave out spin–orbit coupling.", "The remaining notes are on the crystal's structure and ground state.", "r²SCAN+rVV10 puts Cu's and Ag's filled d levels too high, so such a compound's gap is typically 0.6 to 1.1 eV too narrow, and can close."], "caution": "Some of these results are doubtful; see the notes after them.", "structure": {"cell": {"a": 4.216, "b": 12.638, "c": 6.156}, "sites": [["Ag", "4d", 0, 0.3357, 0], ["Sn", "2a", 0, 0, 0.0338], ["Se", "2b", 0, 0.5, 0.2707], ["Se", "4d", 0, 0.1679, 0.2512]], "relaxed_in": "r²SCAN+rVV10", "starting_structure": "a calculated one from the Open Quantum Materials Database"}, "values": {"host_band_gap_eV": 0.11, "stable_charges": [1, 0], "further_charges_may_be_stable": true, "transition_levels": [{"charges": "+1/0", "above_valence_band_eV": 0.05, "below_conduction_band_eV": 0.06, "kind": "shallow donor"}], "formation_energy_with_fermi_level_at_valence_band_top_eV": {"+1": 1.23, "0": 1.28}, "formation_energy_with_fermi_level_in_mid_gap_eV": 1.28, "growth_for_these_energies": {"favours_the_defect": "most", "chemical_potentials_from_elements_at_0_K_eV": {"Sn": -0.95}, "in_equilibrium_with": ["the phases into which the crystal would decompose, in its place", "solid Ag₈SnSe₆ from the Materials Project", "solid AgSnSe₂ from the Materials Project"]}, "opposite_growth": {"chemical_potentials_from_elements_at_0_K_eV": {"Sn": -1.24}, "in_equilibrium_with": ["the phases into which the crystal would decompose, in its place", "solid Ag₈SnSe₆ from the Materials Project", "solid AgSe₂ (structure by analogy)"], "adds_to_formation_energy_eV": 0.29}}, "ground_state": {"method": "r²SCAN+rVV10", "program": "our DFT code", "energy_above_hull_meV_per_atom": 34, "magnetic_order": "none"}, "notes_on_the_results": {"notes": ["Aligned by the mean electrostatic potential, HSE06's valence-band top lies 0.35 eV below r²SCAN+rVV10's, and its conduction-band bottom 0.19 eV below r²SCAN+rVV10's, whose bands overlap by 0.05 eV with the supercell's settings. Since its bands meet or nearly do, r²SCAN+rVV10's edges needn't be the same states as HSE06's, so whatever rests on them is rough. Unless it is said below, a deep level stays put while those edges move, so its depth changes by that edge's shift.", "The level (+1/0) is shallow: no deeper state of its electron was found by a search that began in PBEsol, and a hydrogen-like model with a calculated band mass of 0.54 free-electron masses binds it by roughly 0.06 eV.", "At a charge of +2, it has 4 Se at 2.84 to 3.02 Å, 3 Ag at 2.89 to 2.93 Å and 1 Sn at 3.42 Å, and one Ag atom has moved 1.5 Å off its site.", "These energies put the crystal 34 meV per atom above its competing phases of other formulas, so it is taken as level with them, which narrows the chemical potentials' range or fixes them. From its element at 0 K, whatever else that would form, it costs 0.95 eV less.", "No run was made at a negative charge, since the search stops where PBEsol shows no level of the defect's own for more electrons, so such a state isn't ruled out.", "With the Fermi level at the valence-band top, the formation energy is 1.36 eV at a charge of +2. By these runs that charge is never stable, and in a larger cell the defect may not keep it.", "The level (+1/0) lies so near the valence-band top that the charge +1 may not be stable. Only its likeliest places were calculated, so a lower one may have been missed. With so narrow a gap in r²SCAN the bands are far from parabolic, so the band mass is rough, and so is a shallow level's depth. Only the nearest neighbours are listed, so longer bonds may be left out.", "The remaining notes are on the crystal's structure and ground state.", "Another structure of this formula, one built by analogy in space group Cc, lies 16 meV per atom below the crystal."]}, "run_times": {"this_property": ["Our DFT code, r²SCAN single point, 2 runs (6 atoms): 8 s (72 k-points) and 24 s (540 k-points) on 4 vCPUs (AMD EPYC).", "Our DFT code, r²SCAN single point with band energies, 2 runs (6 atoms, 320 k-points): 13 s (bands at 210 k-points) and 27 s (bands at 711 k-points) on 16 vCPUs (AMD EPYC).", "Our DFT code, r²SCAN single point with band energies, 3 runs (6 atoms): from 12 s (135 k-points, bands at 4 k-points) to 23 s (320 k-points, bands at 36 k-points) on 4 vCPUs (AMD EPYC), summing to 56 s.", "Our DFT code, HSE06 single point with band energies, 3 runs (6 atoms, 135 k-points): from 2.1 min (bands at 5 k-points) to 2.4 min (bands at 7 k-points) on 16 vCPUs (AMD EPYC), summing to 6.8 min.", "Our DFT code, HSE06 single point (6 atoms, 135 k-points): 65 s on 16 vCPUs (AMD EPYC).", "Our DFT code, r²SCAN DFPT permittivity and Born charges with their ground state, stopped by an error (6 atoms, 48 k-points): 80 s on 16 vCPUs (AMD EPYC).", "Our DFT code, HSE06 DFPT permittivity and Born charges with their ground state (6 atoms, 48 k-points): 24 min on 16 vCPUs (AMD EPYC).", "Our DFT code, r²SCAN DFPT Γ-point phonons with their ground state (6 atoms, 48 k-points): 8.5 min on 4 vCPUs (AMD EPYC).", "pydefect, finite-size charge corrections, 16 runs: 2 to 3 s each on 4 vCPUs, summing to 39 s.", "Its runs, timed or not, include those on the perfect crystal, and any on an element, but not those behind its hull of competing phases."]}}